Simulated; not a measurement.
{"formula": "BaCoV2O8", "space_group": "P-3", "property": "band gap", "method": {"name": "HSE06, without phonons or spin–orbit coupling", "program": "dft", "known_error": "In our tests on 44 magnetic insulators of 3d metals, HSE06 missed the measured gap, mostly an edge of absorption, by 0.7 eV on average, and was usually too wide."}, "notes": ["The least direct gap is taken within one spin.", "HSE06's band edges were sought on its k-mesh, at points where the ground state's bands lie at or near their edges, and where its own levels pointed to a narrower gap. So a place that symmetry doesn't fix is usually taken from those bands, and is only rough.", "Excitations within a partly filled d shell can absorb light far below this gap.", "Coordinates of k are in the reciprocal axes of the conventional cell.", "The remaining notes are on the crystal's structure and ground state.", "r²SCAN+U can choose the wrong magnetic order, or give one to a crystal that really has none."], "caution": "The crystal's structure or ground state is in some doubt; see the notes after the results.", "values": {"band_gap_eV": 2.74, "gap_type": "indirect", "valence_top_at": "near k = (0.25, 0.25, 0)", "conduction_bottom_at": "M", "least_direct_gap_eV": 2.78, "least_direct_gap_at": "near k = (0.25, 0.25, 0)", "sizes_of_the_largest_moments_within_atomic_spheres_μB": {"Co": 0.96}}, "structure": {"cell": {"a": 5.106, "c": 7.211}, "sites": [["Ba", "1a", 0, 0, 0], ["Co", "1b", 0, 0, 0.5], ["V", "2d", "1/3", "2/3", 0.2891], ["O", "2d", "1/3", "2/3", 0.0595], ["O", "6g", 0.0417, 0.31, 0.3477]], "relaxed_in": "r²SCAN+U (U = 2.3 eV on Co and 1 eV on V)", "starting_structure": "a calculated one from the Alexandria database"}, "ground_state": {"method": "r²SCAN+U", "program": "dft", "energy_above_hull_meV_per_atom": 83, "band_gap_eV": 1.66, "magnetic_order": "ferromagnetic", "kind_of_order_is_decided_in_this_method": false}, "notes_on_the_results": {"notes": ["Both edges belong to the minority spin.", "The remaining notes are on the crystal's structure and ground state.", "The magnetic order is undecided, since the lowest states are too close to rank with confidence."]}, "run_times": {"this_property": ["HSE06 single point with band energies (12 atoms, 48 k-points, bands at 2 k-points, spin-polarised): 36 s on 16 vCPUs (AMD EPYC)."]}}